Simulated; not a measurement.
{"formula": "InAlN2", "space_group": "Pmc2_1", "property": "phonon-limited carrier mobility", "of": {"carriers": "electrons"}, "method": {"name": "Iterated Boltzmann equation with all phonons and electron–phonon matrix elements in PBEsol at the structure given, dipoles and quadrupoles included, on bands that our own script fitted to HSE06's, without spin–orbit coupling", "program": "ABINIT 10.8.3, and our DFT code for HSE06's bands", "known_error": "It leaves out defects, dopants and two-phonon scattering, and in our tests on ten mobilities it gave 0.7 to 3.2 times the measured value, and typically 1.7 times."}, "notes": ["The mobility is the ordered model's. Order can split the bands' edges, and scattering by disorder is left out, so the disordered alloy's may be several times lower.", "The conductivity mass is the harmonic mean over three axes.", "Values without an axis are means over directions.", "The acoustic phonons' share is that of the resistivity's mean over directions, on the coarser mesh of wavevectors.", "The remaining notes are on the crystal's structure and ground state.", "The gap in r²SCAN is typically 20 to 30% too narrow, by our tests."], "values": {"drift_mobility_300K_cm2_per_V_s": 800, "drift_mobility_by_axis_300K_cm2_per_V_s": {"a": 880, "b": 860, "c": 660}, "weighted_mobility_300K_cm2_per_V_s": 83, "diffusion_coefficient_300K_cm2_per_s": 21, "momentum_relaxation_time_300K_fs": 100, "acoustic_branches_share_of_resistance_to_nearest_5_percent": 25, "conductivity_mass_300K_in_electron_masses": 0.23, "conductivity_mass_by_axis_300K_in_electron_masses": {"a": 0.22, "b": 0.24, "c": 0.22}, "density_of_states_mass_of_all_valleys_300K_in_electron_masses": 0.22, "effective_density_of_states_300K_1e19_per_cm3": 0.26, "modelled_seebeck_coefficient_at_1e18_per_cm3_300K_microvolt_per_K": -260, "modelled_highest_power_factor_300K_microwatt_per_cm_K2": 10, "electronic_permittivity": 5.2, "static_permittivity": 9.9, "highest_phonon_energy_meV": 100}, "structure": {"cell": {"a": 3.294, "b": 5.771, "c": 5.372}, "sites": [["In", "2a", 0, 0.176, 0], ["Al", "2b", 0.5, 0.3394, 0.4984], ["N", "2a", 0, 0.1893, 0.5937], ["N", "2b", 0.5, 0.3659, 0.1484]], "relaxed_in": "r²SCAN", "starting_structure": "an ordered model of a disordered alloy, made by putting other elements into a structure from the Materials Project or the Crystallography Open Database and relaxing it with the learned potential PET-OMat"}, "ground_state": {"method": "r²SCAN", "program": "our DFT code", "energy_above_hull_meV_per_atom": 39, "magnetic_order": "none"}, "notes_on_the_results": {"notes": ["The electrons lie in one valley at Γ.", "The permittivities are PBEsol's, with its gap widened by 1.14 eV, as much as HSE06 widens it between PBEsol's edges. 1/ε∞ − 1/ε₀, together with the polar phonons' energy, sets how strongly those of long wavelength scatter. At shorter wavelengths the scattering keeps more of PBEsol's own screening.", "The Seebeck coefficient and the power factor are from a model with these carriers alone, in which the conductivity is a power of the energy, fitted to the Boltzmann equation's solution. The power factor is the highest within the doping that the model covers, at about 3 × 10¹⁸ per cm³. The model leaves out scattering by dopants, screening by their carriers, and phonon drag. In our tests on 19 samples of seven crystals, within the doping that it covers, the model gave 0.3 to 1.4 times the measured Seebeck coefficients, and typically 0.8 times. It gave 1.2 to 6 times four measured power factors. With a third as many wavevectors the power factor is 16% higher.", "With PBEsol's own bands (conductivity mass 0.19 mₑ) and electronic permittivity (6.0), the mobility would be about 1.5 times as high. With a third as many wavevectors for the carriers, the mobility is 13% higher, so a finer mesh would probably lower it further. That is for the mean. The coarser mesh gives 1,000 along a, 950 along b and 760 along c.", "The remaining notes are on the crystal's structure and ground state.", "Another structure of this formula, one from the Materials Project in space group Pna2_1, lies 26 meV per atom below the crystal."]}, "run_times": {"this_property": ["ABINIT, PBEsol search for band valleys with its ground state (8 atoms): 5.5 min on 32 vCPUs (AMD EPYC).", "ABINIT, PBEsol DFPT electron–phonon coupling with its ground state and iterative Boltzmann mobilities (8 atoms, 45-point q-mesh, k-meshes up to 88×52×56 near the band edge): 64 min on 60 vCPUs (Intel Xeon)."]}}